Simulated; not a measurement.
{"property": "binding energies and charge levels of a defect pair", "host": "cuprite Cu₂O", "formula": "Cu2O", "space_group": "Pn-3m", "defect": "Cl on a site of O next to a vacancy of Cu", "symbol": "Cl_O–v_Cu", "method": "The defects' values and the gaps are calculated by DFT, and not measured. The main ones are the hybrid HSE06's, with r²SCAN's beside them where those were obtained. The program is the DFT code (and for some runs version 0.2.0), a plane-wave PAW code, at 420 eV, with one mean-value k-point in each supercell. In every functional the cell is held at r²SCAN's lattice, and the host's sites and the distances between them are r²SCAN's. At each charge r²SCAN relaxed many starts in the small cell (sites, bonds made or broken, spins and random moves), and the best of those in the main cell. HSE06 then relaxed the best few at the charges that might be stable, with further starts where a carrier might settle on one atom. Charged cells have Kumagai and Oba's correction (Phys. Rev. B 89, 195205), by our own code, with the static permittivity. Band edges are the perfect crystal's in the same functional, a hybrid's from a coarse mesh plus r²SCAN's change to a fine one, and they aren't shifted to the measured gap. As a check of the size, r²SCAN's lowest structures were relaxed again in the large cell. There is no spin–orbit coupling, dispersion term or vibrational energy. Each run's spin is collinear and fixed. Open shells with no net spin were tried only on dangling bonds in a covalent crystal, or where some moments had turned over by themselves. Holes on separate anions were mostly tried only with parallel spins, so their net spin is undecided.", "known_error": "Against 60 measured levels of pairs, most of them in Si and none a deep one in an oxide, this method's HSE06 missed by 0.09 eV on average and by at most 0.42, so close levels or spins may be in the wrong order, and 14 of the 60 came out metastable or at or beyond a band's edge. Against 18 measured binding energies HSE06 missed by 0.21 eV on average and by at most 0.74, nearly always binding too strongly. Other functionals' values weren't checked against measurements. Levels in wide-gap oxides and nitrides are probably less sure, since they move with the share of exact exchange. The large cell moved about 95% of r²SCAN's levels and bindings by 0.09 eV or less, though it tends to move a layered host's further. Searching 61 defects again, with three times the random moves, found a lower state in HSE06 for 5 of them, by 0.2 to 0.5 eV, and at 7 of 183 stable charges.", "definitions": "The two parts are nearest neighbours of their kinds of site, and an interstitial lies beside its partner or on an atom beside it. A binding energy is the separate parts' energy less the pair's, so it's positive where they attract. At a fixed charge the parts share it in the cheapest way that their counted states allow, which may leave a hole (h⁺) or an electron (e⁻) to the crystal. At a given Fermi level each has its own stable charge, and electrons come and go at that level. A neutral defect is the lowest of its neutral state and its charged ones with their carriers given to the crystal, at the band's edge or self-trapped. Each charge has the lowest sites, shape and spin that were found for it, so a level may join states on unlike sites. Levels are thermodynamic. Stable charges, structures and unlabelled values are HSE06's. A level at or just beyond an edge is of a localised state, and may lie inside the real gap, above all where HSE06's is too narrow. Another functional's values are for the same charges, from its own valence band, and may lie outside its own gap. They're left out where no such state was obtained in it, or its lowest isn't counted. A state isn't counted if a carrier has over 30% of its weight spread on the far half of the atoms, so shallow, hydrogen-like levels are missing, and such a donor or acceptor shows as charged across the gap. Nor is one in which the host breaks down at an extreme charge, by joining its anions with more holes than the parts bring or by further atoms leaving their sites, though most that have a milder charge's shape do count, as do most pairs with v_O at +2. Such states weren't searched in full. A state's energy is its cell's less the perfect cell's, with its electrons exchanged at the valence band's top and no reservoir for its atoms. Its nearest atoms are in Å from its middle. An atom's moment is the spin in its share of the cell, which can be a neighbour's dangling bond's. A small v is a vacancy.", "notes_with_values_in_HSE06_unless_they_name_another_method": ["Some of these results are doubtful; see the notes after them."], "band_gap_eV": {"HSE06": 2.03, "r2SCAN": 0.79}, "binding_energies": {"at_fixed_charge": [{"reaction": "Cl_O(+1) + v_Cu(-1) → Cl_O–v_Cu(0)", "binding_eV": {"HSE06": 1.99, "r2SCAN": 1.78, "r2SCAN_in_the_large_cell": 1.79}}, {"reaction": "Cl_O(0) + v_Cu(-1) → Cl_O–v_Cu(-1)", "binding_eV": {"HSE06": 1.47, "r2SCAN": 1.02, "r2SCAN_in_the_large_cell": 0.97}}], "by_fermi_level_in_HSE06": [{"fermi_level": "the valence band's top", "reaction": "Cl_O(+1) + v_Cu(0) + e⁻ → Cl_O–v_Cu(0)", "binding_eV": {"HSE06": 1.67}}, {"fermi_level": "mid-gap", "reaction": "Cl_O(+1) + v_Cu(-1) → Cl_O–v_Cu(0)", "binding_eV": {"HSE06": 1.99}}, {"fermi_level": "the conduction band's bottom", "reaction": "Cl_O(-1) + v_Cu(-1) → Cl_O–v_Cu(-1) + e⁻", "binding_eV": {"HSE06": 0.58}}], "between_neutral_defects_in_HSE06": {"binding_eV": {"HSE06": 3.07}, "with_their_carriers_in_the_crystal": []}}, "stable_charges_in_HSE06": [0, -1], "charge_transition_levels": [{"transition": "(0/-1)", "above_valence_band_eV": {"HSE06": 1.91, "r2SCAN": 0.79, "r2SCAN_in_the_large_cell": 0.81}, "below_conduction_band_in_HSE06_eV": 0.12}], "parts_alone": {"Cl_O": {"stable_charges_in_HSE06": [1, -1], "charge_transition_levels": [{"transition": "(+1/-1)", "above_valence_band_eV": {"HSE06": 1.27, "r2SCAN": 0.21, "r2SCAN_in_the_large_cell": 0.27}, "below_conduction_band_in_HSE06_eV": 0.76}], "levels_of_metastable_charges_between": [{"transition": "(+1/0)", "above_valence_band_eV": {"HSE06": 1.39, "r2SCAN": 0.02, "r2SCAN_in_the_large_cell": -0.01}, "below_conduction_band_in_HSE06_eV": 0.64}, {"transition": "(0/-1)", "above_valence_band_eV": {"HSE06": 1.14, "r2SCAN": 0.4, "r2SCAN_in_the_large_cell": 0.55}, "below_conduction_band_in_HSE06_eV": 0.89}]}, "v_Cu": {"stable_charges_in_HSE06": [0, -1], "charge_transition_levels": [{"transition": "(0/-1)", "above_valence_band_eV": {"HSE06": 0.32}, "below_conduction_band_in_HSE06_eV": 1.71}]}}, "states": [{"method": "HSE06", "charge": 0, "stable_for_fermi_levels_eV": [0.0, 1.91], "net_spin_μB": 0, "structure": "One Cl lies 0.58 Å from a 4-fold site of O, with 3 Cu at 2.15 Å. A 2-fold site of Cu is empty, 1.26 Å from the Cl.", "energy_eV": {"HSE06": 6110.127}, "of_which_Kumagai_Oba_correction_eV": 0, "nearest_atoms": ["Cl 0.36 0.36 0.36", "O -1.35 -1.32 -1.36", "Cu 1.76 -0.50 1.75", "Cu 1.75 1.75 -0.51", "Cu -0.50 1.75 1.75"]}, {"method": "HSE06", "charge": -1, "stable_for_fermi_levels_eV": [1.91, 2.03], "net_spin_μB": 1, "structure": "One Cl lies about midway between a 2-fold site of Cu and a 4-fold site of O, both empty, with 3 Cu at 2.39 to 2.42 Å and 1 O at 2.88 Å. Of the host's other atoms, these have drawn together: Cu–Cu from 3.00 to 2.48 Å, Cu–Cu from 3.00 to 2.48 Å and Cu–Cu from 3.00 to 2.47 Å. Its largest moments, in μB, are 0.12 on Cl.", "energy_eV": {"HSE06": 6112.042}, "of_which_Kumagai_Oba_correction_eV": 0.272, "nearest_atoms": ["Cl 0.00 0.00 0.00", "Cu -0.04 1.69 1.69", "Cu 1.72 -0.06 1.69", "Cu 1.73 1.69 -0.06"]}], "search": {"charges_tried": [-2, -1, 0, 1, 2], "r2SCAN_relaxations_in_the_small_cell": 224, "r2SCAN_relaxations_in_the_main_cell": 21, "HSE06_relaxations": 7}, "host_crystal": {"lattice": "relaxed in r²SCAN", "primitive_cell_Å": ["4.2457 0.0000 0.0000", "0.0000 4.2457 0.0000", "0.0000 0.0000 4.2457"], "atoms_Å": ["Cu 0.0000 0.0000 0.0000", "Cu 0.0000 2.1228 2.1228", "Cu 2.1228 2.1228 0.0000", "Cu 2.1228 0.0000 2.1228", "O 1.0614 1.0614 1.0614", "O 3.1842 3.1842 3.1842"], "static_permittivity_in_r2SCAN_xx_yy_zz": [9.2, 9.2, 9.2], "supercells": {"small": {"atoms": 72, "nearest_image_Å": 10.4}, "main": {"atoms": 120, "nearest_image_Å": 12.7, "matrix": [[-2, 1, 2], [2, -2, 1], [2, 1, 2]], "k_point": [0.23, -0.23, 0.25]}, "large": {"atoms": 240, "nearest_image_Å": 15.9}}}, "notes_on_the_results": {"notes_with_values_in_HSE06_unless_they_name_another_method": ["Cl_O(-1) has more of the host's atoms off their sites than at +1, so its further carriers may be held by the rearranged host as much as by the defect.", "v_Cu(0) has more of the host's atoms off their sites than at -1, so its further carriers may be held by the rearranged host as much as by the defect."]}, "run_times": ["search of many r²SCAN relaxations, four at a time, in the small cell, 9 runs (71 to 72 atoms): 991 to 2,198 s each on 16 vCPUs (AMD EPYC).", "r²SCAN relaxation, in the main cell, 23 runs: 57 to 324 s each on 8 vCPUs (AMD EPYC, Intel Xeon).", "HSE06 band edges, in the primitive cell (6 atoms): 10 s on 32 vCPUs (AMD EPYC).", "r²SCAN band edges, in the primitive cell, 2 runs (6 atoms): 4 to 7 s each on 32 vCPUs (AMD EPYC).", "HSE06 relaxation, in the main cell, 8 runs: 5 to 13 s each on one H100.", "r²SCAN relaxation, in the large cell, 3 runs: 5 to 10 s each on one H100."]}